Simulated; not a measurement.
{"material": "amorphous Ge₂₀Se₅₀Te₃₀", "nominal_atomic_percent": {"Ge": 20.0, "Se": 50.0, "Te": 30.0}, "how_its_cells_were_made": "A learned potential (a NEP) cooled 6 melts of about 100 atoms (starting temperature 1200 K) at 0.7 K/ps, under 0.3 GPa, and another, PET-MAD, annealed them. VASP, in r²SCAN+rVV10 without spin, then relaxed each glass's atoms and volume at 0 K. The melts were cooled under a load, which was chosen to bring six trial glasses near their measured densities. So fast a quench leaves more disorder than a real glass has, and the composition may really crystallise or unmix.", "cell": "Number 5 of 6. One cell's values scatter about the glass's.", "atoms_in_the_cell": {"Ge": 20, "Se": 50, "Te": 30}, "structure": {"method": "A learned potential's quench, last relaxed in r²SCAN+rVV10 by our DFT code.", "cubic_cell_side_angstrom": 14.79, "positions_angstrom": {"Ge": [[8.36, 1.72, 1.32], [14.74, 6.26, 2.77], [0.99, 10.16, 11.99], [8.47, 7.42, 2.06], [1.96, 8.93, 4.26], [1.05, 0.43, 4.04], [6.56, 2.58, 5.6], [12.93, 14.22, 4.32], [14.07, 7.21, 6.1], [3.87, 1.57, 3.33], [10.8, 14.02, 1.51], [14.73, 1.89, 9.37], [11.88, 11.9, 13.9], [9.22, 4.32, 3.79], [14.26, 13.51, 12.72], [5.21, 2.77, 14.75], [11.66, 5.61, 1.44], [4.42, 10.54, 2.17], [5.23, 14.09, 11.89], [4.9, 12.26, 14.42]], "Se": [[9.76, 12.61, 14.74], [1.36, 12.49, 11.74], [1.99, 7.41, 2.42], [2.33, 2.16, 5.08], [13.92, 12.64, 0.11], [13.15, 4.77, 14.57], [5.84, 12.42, 1.82], [11.11, 14.72, 5.8], [4.48, 13.3, 9.76], [0.35, 7.14, 8.24], [11.09, 5.3, 12.02], [6.46, 1.56, 7.74], [0.13, 13.45, 5.36], [14.73, 1.05, 12.7], [2.62, 11.11, 3.65], [8.92, 3.02, 5.73], [3.7, 10.23, 14.72], [3.7, 14.23, 13.75], [3.94, 3.48, 1.92], [0.12, 4.38, 1.31], [13.93, 2.01, 7.15], [5.35, 8.61, 3.19], [13.02, 1.63, 11.06], [8.69, 6.57, 4.28], [7.37, 6.92, 11.27], [2.67, 14.51, 2.45], [12.03, 12.55, 2.9], [11.88, 1.06, 0.41], [9.88, 1.88, 14.26], [9.75, 6.39, 0.32], [11.42, 3.89, 3.08], [5.42, 11.37, 6.07], [6.48, 12.21, 12.64], [13.82, 1.29, 3.14], [14.08, 9.52, 10.46], [6.38, 0.75, 0.45], [6.65, 1.19, 11.52], [1.06, 14.63, 9.03], [6.87, 4.41, 14.1], [11.81, 9.54, 13.87], [5.93, 0.76, 4.19], [9.19, 0.21, 2.94], [7.54, 3.73, 2.27], [14.55, 9.31, 5.06], [14.79, 5.27, 4.93], [12.15, 12.93, 11.76], [3.28, 7.75, 5.86], [9.21, 9.68, 2.22], [3.24, 9.79, 11.24], [12.75, 7.49, 2.39]], "Te": [[12.12, 13.8, 7.93], [9.2, 10.11, 4.74], [5.97, 9.74, 8.01], [7.61, 12.3, 5.17], [12.12, 3.78, 7.2], [7.75, 8.86, 12.89], [11.26, 7.91, 8.94], [3.51, 0.43, 8.43], [8.81, 14.64, 11.07], [5.04, 4.7, 5.45], [1.4, 3.88, 10.25], [11.75, 11.04, 7.71], [8.38, 13.62, 8.5], [0.19, 8.34, 13.7], [10.1, 9.83, 11.93], [6.06, 3.65, 9.38], [3.75, 2.7, 12.66], [6.43, 5.72, 7.58], [2.87, 7.29, 10.85], [8.87, 10.98, 8.86], [14.27, 11.51, 8.87], [12.84, 6.09, 10.37], [5.39, 5.24, 12.11], [10.59, 2.31, 9.11], [9.24, 4.27, 10.52], [6.01, 7.09, 1.25], [2.45, 6.75, 13.51], [11.46, 7.19, 6.27], [3.22, 9.21, 7.96], [1.96, 5.15, 7.91]]}}, "density": {"method": "The volume that VASP's r²SCAN+rVV10 gave after the learned potential's quench.", "known_error": "It was about 4% under the measured density in 32 chalcogenide glasses and films.", "g_per_cm3": 4.74}, "thermal_conductivity": {"method": "Calculated by the harmonic theory of Allen and Feldman, in r²SCAN+rVV10 without spin, by our plane-wave PAW DFT code. That relaxed the cell's atoms again at its volume, to 0.003 eV/Å, and found its force constants by perturbation theory, at 300 eV and Γ. They were interpolated to 4×4×4 wavevectors, with the long-ranged forces of the Born charges. A mode's diffusivity sums its couplings to the others by the heat flux, and we gave that sum's delta function a Gaussian's standard deviation of 0.34 meV, which is four spacings of the lower half of the modes. The modes have Bose–Einstein statistics, and the structure is frozen at every temperature. Anharmonicity, the long free paths of sound waves, any electrons' heat and a film's interfaces are left out.", "known_error": "It usually reads low, and it failed its check on changes. For about 35 chalcogenide glasses and films at room temperature, it gave a median of about 0.75 of the measured value, and 0.6 to 1.15 for eight in ten. Most bulk selenides read about 0.7, as did Ge₂Sb₂Te₅, the best-measured film, while one laboratory's films and two Te-rich glasses mostly read high. It followed the changes among bulk Ge–Ga–Se glasses, but among like tellurides it did worse than assuming none. Other temperatures are unchecked, and many such glasses soften or crystallise below 600 K.", "at_300_k_w_per_m_k": 0.126, "along_x_y_and_z_at_300_k_w_per_m_k": [0.14, 0.123, 0.117], "by_temperature_w_per_m_k": {"100 K": 0.116, "150 K": 0.122, "200 K": 0.124, "250 K": 0.126, "300 K": 0.126, "400 K": 0.127, "500 K": 0.128, "600 K": 0.128}}, "dielectric_response": {"method": "Perturbation theory in r²SCAN+rVV10 by our DFT code, on one shifted k-point, with the ions' part from the harmonic modes at Γ. One soft mode can dominate that part in a cell.", "known_error": "These weren't checked against measurements, and defect levels in a quenched cell's gap can inflate them. In 99 chalcogenide cells the electronic constant was a median 6% above that of a method in VASP, and the static one 9%. In this cell, the program warned that the k-points may be too few for this response.", "electronic_dielectric_constant": 9.81, "static_dielectric_constant": 14.8, "mean_born_charges_e": {"Ge": 2.55, "Se": -1.22, "Te": 0.34}}, "run_times": ["r²SCAN+rVV10 relaxation, perturbation theory with a field and Allen–Feldman sums in our DFT code (100 atoms): 1,391 s on 16 vCPUs (AMD EPYC)."]}